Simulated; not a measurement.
{"step": "CH3C(O)2CHC(O)O* → CH3C(O)2CHCO* + O*", "face": "Rh(100)", "about": "Part of a network of reactions for the thermal atomic layer deposition of Rh on itself. The slab was cut from the crystal at rev-vdW-DF2's lattice (a = 3.811 Å), and is 7.6 Å thick, with its lowest 60% of atoms held. In rev-vdW-DF2 its surface energy is 14% above that of the lowest face that was tried, (111). In rev-vdW-DF2's tests of this slab with Cl, CO and an adatom, a finer k-mesh than the energies' moved an energy of adsorption by up to 0.01 eV (0.6%), a wider cell (where the site was the same) by 0.007 eV (0.4%), and more held layers by 0.02 eV (1.1%), where the percentages are of those energies' mean size.", "method": "Plane-wave PAW DFT in our DFT code. rev-vdW-DF2 made the structures and vibrations, from starts that learned potentials proposed, and r²SCAN+rVV10, optB88-vdW and RPBE are single points on those structures. optB88-vdW is close kin to rev-vdW-DF2, so their agreement shows little, and RPBE has no dispersion, so it binds large fragments too weakly. A star marks what is adsorbed. Each fragment is alone in its cell on a clean face, where a film that grows is crowded and rough. Energies are electronic, with no zero-point energy unless they say so. The slab is Rh80, with its lowest 48 atoms held, in a cell of 1.16 nm² by 25 Å, with a dipole correction. Its k-mesh is 2×2 shifted for structures and 3×3 for energies, which are extrapolated from a Gaussian smearing of 0.2 eV. Each energy had a search for lower electronic states. rev-vdW-DF2's also tested for a magnet, and the other methods have spin only where it found one. Wavenumbers are with the slab held still, so by the reduced mass the stretch of a bond to one of its atoms is too low, by up to about half where that atom is much the lighter. Reactants and products are each at their lowest found, and apart, from runs that aren't among those timed here. Atoms count as bonded within 1.22 times the sum of their covalent radii plus 0.1 Å, and hollows of different stacking aren't told apart.", "search": "The learned potential PET-MAD began 18 scans and 40 guesses with the bonds half made, and refined the lowest, which it also tried at 24 other places. Another learned potential climbed from 32 copies of the lowest tops. DFT tried 3 of the lowest paths, and a lower one may exist. Moves between sites and conformers are taken to be faster than the step. One calculator jumped between all these structures, which is the likely cause of any warning on its trajectory's energy.", "known_errors": ["Against 15 barriers of small molecules on Ru, Rh, Ir and NiAl, derived from measurements (three are those of functionals that match molecular beams, one of them RPBE), the mean absolute error was 0.41 eV (46% of the mean size) in rev-vdW-DF2, 0.50 (55%) in r²SCAN+rVV10, 0.35 (39%) in optB88-vdW and 0.16 (18%) in RPBE. On average rev-vdW-DF2 put the 7 from the gas 0.56 eV (77%) too low, the 5 splittings on the surface 0.29 eV (31%) too low and the 3 recombinations 0.28 eV (22%) too high. In rev-vdW-DF2, 29 differences between them of over 0.2 eV (0.87 on average) were 58% off, and 86% had the right sign. So rev-vdW-DF2 missed our pass mark (0.2 eV and 25%, with differences under 50% off and 85% right in sign). RPBE met it. Trends between faces are barely tested. No measured case had a halogen, a precursor or a large ligand, or was on Mo or a silicide.", "A random 162 steps were searched again on PET-MAD alone, about three times as hard and from another seed. In rev-vdW-DF2 its top was over 0.1 eV lower (about 14% of a typical barrier) in 24, and that much higher in 11. Only 10 of the lower ones were converged saddles that lead to the products, and those were at most 0.5 eV lower.", "As a test of the program alone, VASP made r²SCAN+rVV10 single points on the same structures for 1099 steps of smaller fragments without spin. Its barriers differed from our DFT code's by a mean 0.004 eV (0.6% of their mean size), and by at most 0.03."], "outcome": "The top is a saddle that was converged on DFT's forces, with a negative curvature along its mode. DFT relaxations from its two sides gave the structures before and after it. Those could stop at 0.05 eV/Å, so either may be a shelf and no true minimum.", "top_above_the_reactants_eV": {"rev-vdW-DF2": 1.05, "r²SCAN+rVV10": 1.22, "optB88-vdW": 1.05, "RPBE": 1.03, "range": "0.19 eV, 17% of their mean size (0.17 eV without RPBE)"}, "reaction_energy_eV": {"rev-vdW-DF2": -0.16, "r²SCAN+rVV10": -0.2, "optB88-vdW": -0.11, "RPBE": -0.05, "range": "0.15 eV, 115% of their mean size (0.09 eV without RPBE)", "signs": "agree"}, "rates": {"about": "By transition-state theory, at kT/h over the highest in free energy of the top and the two sides, with no tunnelling, diffusion or count of equivalent paths. Where two fragments meet, a constant is per site, and is to be multiplied by both coverages. The adsorbate's atoms vibrate harmonically on a rigid slab, with imaginary modes and those under 50 cm⁻¹ raised to that, which understates the entropy of what is loosely bound.", "°C": [200, 300, 400], "forward": {"rev-vdW-DF2_zero_point_change_to_the_top_eV": -0.08, "rev-vdW-DF2_prefactor_over_the_top_at_300_°C_per_s": "1.6e+13", "log10_rate_constant_per_s": {"rev-vdW-DF2": [2.9, 4.7, 6.1], "r²SCAN+rVV10": [1.0, 3.2, 4.8], "optB88-vdW": [2.9, 4.7, 6.1], "RPBE": [3.1, 4.9, 6.2], "range": [2.1, 1.7, 1.4], "range_without_RPBE": [1.9, 1.5, 1.3]}}, "backward": {"rev-vdW-DF2_zero_point_change_to_the_top_eV": -0.01, "rev-vdW-DF2_prefactor_over_the_top_at_300_°C_per_s": "7.2e+12", "log10_rate_constant_per_s": {"rev-vdW-DF2": [0.1, 2.4, 3.9], "r²SCAN+rVV10": [-2.2, 0.5, 2.3], "optB88-vdW": [0.6, 2.8, 4.3], "RPBE": [1.5, 3.5, 5.0], "range": [3.7, 3.0, 2.7], "range_without_RPBE": [2.8, 2.3, 2.0]}}}, "in_rev-vdW-DF2": {"apart": {"CH3C(O)2CHC(O)O*": "O to 1 Rh (×2); O to 2 Rh (×2); C to 1 Rh", "CH3C(O)2CHCO*": "O to 2 Rh (×2); O to 1 Rh; C to 1 Rh; C to 2 Rh", "O*": "O to 4 Rh"}, "along_the_path": {"before": {"eV_against_the_top_on_the_structures_mesh": -0.68, "parting_C10–O11_Å": 1.36, "bonded": "O to 1 Rh (×2); O to 2 Rh (×2); C to 1 Rh (×2)"}, "top": {"eV_against_the_top_on_the_structures_mesh": 0.0, "parting_C10–O11_Å": 2.01, "bonded": "O to 1 Rh (×2); O to 2 Rh (×2); C to 1 Rh (×2)"}, "after": {"eV_against_the_top_on_the_structures_mesh": -0.45, "parting_C10–O11_Å": 3.08, "bonded": "O to 1 Rh (×2); O to 2 Rh (×2); C to 1 Rh (×2)"}}, "at_the_top": {"bonds_to_the_slab_Å": {"O6–Rh(s)": [1.98], "O7–Rh(s)": [2.07, 2.1], "C8–Rh(s)": [2.1], "C10–Rh(s)": [2.07], "O11–Rh(s)": [1.95, 1.99], "O12–Rh(s)": [2.17]}, "own_bonds_Å": {"C1–C5": 1.52, "C5–O6": 1.37, "C5–O7": 1.49, "C5–C8": 1.55, "C8–C10": 1.43, "C10–O12": 1.23}, "bader_charge_e": -1.65, "bader_charges_e": {"C1": 0.04, "C5": 0.97, "O6": -0.97, "O7": -0.88, "C8": -0.05, "C10": 0.86, "O11": -0.74, "O12": -1.04}, "work_function_eV": {"clean": 5.37, "with_it": 5.19}, "d_band_centre_of_the_bonded_atoms_when_clean_eV": -1.69, "largest_move_of_a_slab_atom_Å": 0.15, "wavenumbers_cm-1": "324i 133 137 173 191 204 225 258 264 325 330 385 411 477 494 526 534 566 608 669 765 825 912 961 1022 1081 1103 1227 1340 1420 1425 1618 2957 3037 3040 3042", "structure_Å": "C1 0.00 0.00 3.84; H2 0.91 -0.01 4.45; H3 -0.52 0.96 3.98; H4 -0.66 -0.82 4.15; C5 0.37 -0.15 2.37; O6 1.17 0.90 1.98; O7 -0.92 -0.13 1.61; C8 1.00 -1.53 2.06; H9 0.42 -2.40 2.40; C10 2.40 -1.73 1.83; O11 2.69 -3.67 1.44; O12 3.52 -1.30 2.11; Rh(s) 1.49 1.24 0.06; Rh(s) -1.23 -1.48 0.07; Rh(s) -1.26 1.28 0.09; Rh(s) 1.45 -1.49 0.00; Rh(s) 1.39 -4.16 0.06; Rh(s) 4.14 -4.10 0.14; Rh(s) 4.23 -1.35 0.07"}}, "run_times": ["a search for a fragment's poses with the learned potential PET-MAD (92 atoms): 1,201 s on 16 vCPUs (Intel Xeon).", "a search for a step's saddles with the learned potential PET-MAD (92 atoms): 1,007 s on 16 vCPUs (AMD EPYC).", "rev-vdW-DF2 search for a saddle and its ends in our DFT code, with the learned potential PET-MAD choosing the steps (92 atoms): 1,464 s on 16 vCPUs (Intel Xeon).", "rev-vdW-DF2 relaxation of a slab in our DFT code (80 atoms): 67 s on 16 vCPUs (Intel Xeon).", "rev-vdW-DF2 single point on a slab in our DFT code, with a search for lower electronic states, 3 runs (80 to 92 atoms): 36 to 636 s each on 16 vCPUs (AMD EPYC, Intel Xeon).", "r²SCAN+rVV10 single point on a slab in our DFT code, with a search for lower electronic states, 2 runs (80 to 92 atoms): 157 to 525 s each on 16 vCPUs (AMD EPYC, Intel Xeon).", "optB88-vdW single point on a slab in our DFT code, with a search for lower electronic states, 2 runs (80 to 92 atoms): 68 to 129 s each on 16 vCPUs (AMD EPYC, Intel Xeon).", "RPBE single point on a slab in our DFT code, with a search for lower electronic states, 2 runs (80 to 92 atoms): 153 to 212 s each on 16 vCPUs (Intel Xeon).", "searches for saddles and their ends with a learned potential, and not DFT (92 atoms): 24 s on one shared H100.", "rev-vdW-DF2 force constants of an adsorbate by finite differences in our DFT code, 2 runs (92 atoms): 1,637 to 3,070 s each on 16 vCPUs (Intel Xeon)."]}